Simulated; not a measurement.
{"formula": "K2CAsPO7", "space_group": "P2_1/m", "property": "orbital make-up of the electronic states", "method": {"name": "r²SCAN, with Löwdin's projections of the states", "program": "our DFT code", "known_error": "In our tests on 61 crystals, our DFT code and VASP agreed within 0.05 eV on a centre and 1 point on a share nine times in ten, but another choice of orbitals often changes a share by 10 to 60% of itself, and typically moves a centre by 0.1 eV, or by 0.3 for an early metal's d and 0.7 for a metal's p."}, "notes": ["Our DFT code projects the states on free atoms' orbitals, made orthogonal by Löwdin's method, and our own script averages over energy, so counts and shares are approximate.", "A shell's centre is the mean energy of the middle 80% of its filled states, over all its element's atoms, and its marks are the means around their 10% and 90% points. Its count includes its share of the bonds, so a formally empty shell has one too.", "What a shell has below the lowest energy that is counted, as in the 2s bands of N, O and F, is left out, so its count can be short.", "Energies are from the valence-band top, and states are counted down to −12 eV, or −17 for K 3p and As 4s. A shell may have gaps between its marks, so its centre is a mean and needn't be a level. Weight in a distant band can pull a mark far out, and the centre too.", "The shares of the highest filled and the lowest empty state are means over any states that are degenerate with them. Those within 0.3 eV can differ, since a flatter band nearby can outweigh that state.", "The rest of the states lies in shells that aren't named, such as most elements' outer s, or in no orbital, as between the atoms. Most metals' empty p shells aren't projected on, so their neighbours' counts and shares take in part of that weight.", "The remaining notes are on the crystal's structure and ground state.", "The gap in r²SCAN is typically 20 to 30% too narrow, by our tests."], "caution": "The crystal's structure or ground state is in some doubt; see the notes after the results.", "values": {"filled_shells": {"K 3p": {"electrons_per_atom": 6.0, "centre_eV": -11.61, "lower_mark_eV": -12.0, "upper_mark_eV": -11.4}, "C 2p": {"electrons_per_atom": 1.4, "centre_eV": -5.86, "lower_mark_eV": -7.8, "upper_mark_eV": -4.7}, "As 4s": {"electrons_per_atom": 1.6, "centre_eV": -7.75, "lower_mark_eV": -11.3, "upper_mark_eV": -0.8}, "As 4p": {"electrons_per_atom": 1.7, "centre_eV": -4.51, "lower_mark_eV": -7.8, "upper_mark_eV": -0.9}, "P 3p": {"electrons_per_atom": 1.1, "centre_eV": -5.02, "lower_mark_eV": -7.7, "upper_mark_eV": -2.3}, "O 2p": {"electrons_per_atom": 4.9, "centre_eV": -3.09, "lower_mark_eV": -7.2, "upper_mark_eV": -0.7}}, "shares_within_0.3_eV_of_the_valence_band_top_percent": {"O 2p": 80, "As 4s": 10, "As 4p": 7, "the rest": 3}, "shares_within_0.3_eV_of_the_conduction_band_bottom_percent": {"As 4p": 60, "O 2p": 16, "P 3p": 1, "C 2p": 1, "the rest": 21}, "shares_of_the_highest_filled_state_percent": {"O 2p": 79, "As 4s": 11, "As 4p": 8, "the rest": 1}, "shares_of_the_lowest_empty_state_percent": {"As 4p": 57, "O 2p": 13, "P 3p": 2, "C 2p": 2, "the rest": 26}}, "structure": {"cell": {"a": 6.183, "b": 6.698, "c": 9.809, "beta": 96.39}, "sites": [["K", "4f", 0.2191, 0.0081, 0.2708], ["C", "2e", 0.2464, 0.25, 0.6053], ["As", "2e", 0.3591, 0.25, 0.8709], ["P", "2e", 0.7174, 0.25, 0.096], ["O", "2e", 0.0721, 0.25, 0.661], ["O", "2e", 0.2721, 0.25, 0.4823], ["O", "2e", 0.4337, 0.25, 0.6964], ["O", "2e", 0.65, 0.25, 0.9311], ["O", "2e", 0.9601, 0.25, 0.1182], ["O", "4f", 0.3943, 0.565, 0.8489]], "relaxed_in": "r²SCAN", "starting_structure": "a calculated one from the Materials Project"}, "ground_state": {"method": "r²SCAN", "program": "our DFT code", "energy_above_hull_meV_per_atom": 34, "magnetic_order": "none"}, "notes_on_the_results": {"notes": ["The highest energy at which K 3p holds most of the states is −11.32 eV, with no empty range between that and the next filled states.", "The remaining notes are on the crystal's structure and ground state.", "The crystal's relaxation moved far from the starting structure."]}, "run_times": {"this_property": ["Our DFT code, r²SCAN single point with density of states (24 atoms, 48 k-points, 486-point k-mesh for the density of states): 89 s on 16 vCPUs (Intel Xeon)."]}}